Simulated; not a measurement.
{"formula": "Ti4GeSi7", "space_group": "I2_12_12_1", "property": "plasma frequency and Fermi velocity", "method": {"name": "r²SCAN", "program": "The DFT code and BoltzTraP2 26.3.1", "known_error": "In our tests on 28 metals, its plasma frequencies missed the measured ones by 13% in the median and were mostly too high, most of all in the magnets Fe and FeSn, at 1.7 and 2.6 times the measured."}, "notes": ["BoltzTraP2 interpolated the bands from 5373 irreducible k-points. The sums over the Fermi surface are at 300 K, without spin–orbit coupling. The plasma frequency is Drude's, unscreened. All electrons are taken to have one mean free path λ, which isn't calculated. Correlations that make electrons heavier are left out."], "values": {"plasma_frequency_eV": 4.7, "rms_fermi_velocity_1e5_m_per_s": 5.76, "resistivity_times_mean_free_path_1e-16_ohm_m2": 14.0, "lowest_plasma_frequency_eV": 4.51, "highest_plasma_frequency_eV": 4.8, "resistivity_times_mean_free_path_along_best_axis_1e-16_ohm_m2": 12.8, "resistivity_times_mean_free_path_along_worst_axis_1e-16_ohm_m2": 15.3}, "structure": {"cell": {"a": 8.28, "b": 8.553, "c": 9.618}, "sites": [["Ti", "4a", 0.2494, 0, 0.25], ["Ti", "4b", 0.25, 0.5006, 0], ["Ti", "4c", 0, 0.25, 0.3747], ["Ti", "4c", 0, 0.25, 0.8766], ["Ge", "4a", 0.5862, 0, 0.25], ["Si", "4a", 0.9164, 0, 0.25], ["Si", "8d", 0.0894, 0.0015, 0.0031], ["Si", "8d", 0.1624, 0.2509, 0.1257], ["Si", "8d", 0.1633, 0.2461, 0.6218]], "relaxed_in": "r²SCAN", "starting_structure": "an ordered model of a disordered alloy, made by putting other elements into a structure from the Materials Project or the Crystallography Open Database and relaxing it with the learned potential PET-OMat"}, "ground_state": {"method": "r²SCAN", "program": "dft", "energy_above_hull_meV_per_atom": 45, "magnetic_order": "none"}, "notes_on_the_results": {"notes": ["The plasma frequency is 4.80 eV along c, 4.78 along a and 4.51 along b, with a root mean square of 4.70.", "The resistivity times λ is 12.8 × 10⁻¹⁶ Ω m² along c, 14.0 along a and 15.3 along b, with a harmonic mean of 14.0."]}, "run_times": {"this_property": ["r²SCAN single point with band energies, 16 runs (24 atoms, 5×5×5 k-mesh): from 14 s (bands at 46 k-points) to 4.0 min (bands at 1,075 k-points) on 16 vCPUs, summing to 30 min.", "BoltzTraP2, band interpolation and Boltzmann transport, 5 runs (24 atoms): from 6 s (9 bands, 46 irreducible k-points) to 36 s (10 bands, 1,963 irreducible k-points) on 4 vCPUs (AMD EPYC), summing to 73 s.", "BoltzTraP2, band interpolation and Boltzmann transport (24 atoms, 10 bands, 5,373 irreducible k-points): 90 s on 32 vCPUs (Intel Xeon).", "Together these used 8.9 vCPU-hours."]}}